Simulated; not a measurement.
{"formula": "Ca3Si2O6(OH)2·2H2O", "space_group": "Cc", "property": "band gap", "method": {"name": "HSE06, without phonons or spin–orbit coupling, but for the values that name the coupling", "program": "dft"}, "notes": ["Coordinates of k are in the reciprocal axes of the conventional cell."], "values": {"band_gap_eV": 6.56, "gap_type": "indirect", "valence_top_at": "zone-boundary point k = (1, 0, 0)", "conduction_bottom_at": "Γ", "least_direct_gap_eV": 6.63, "least_direct_gap_at": "Γ", "band_gap_with_spin_orbit_eV": 6.56}, "structure": {"cell": {"a": 16.213, "b": 5.627, "c": 11.609, "beta": 126.35}, "sites": [["Ca", "4a", 0, 0.2001, 0], ["Ca", "4a", 0.1189, 0.2193, 0.8214], ["Ca", "4a", 0.1836, 0.2877, 0.5786], ["H", "4a", 0.298, 0.3005, 0.1578], ["H", "4a", 0.3267, 0.367, 0.0539], ["H", "4a", 0.3234, 0.155, 0.5223], ["H", "4a", 0.3497, 0.0225, 0.7887], ["H", "4a", 0.4062, 0.2624, 0.9519], ["H", "4a", 0.4376, 0.1127, 0.0851], ["Si", "4a", 0.2223, 0.2315, 0.2889], ["Si", "4a", 0.4739, 0.1971, 0.7893], ["O", "4a", 0.0346, 0.0599, 0.3691], ["O", "4a", 0.044, 0.477, 0.8939], ["O", "4a", 0.15, 0.0153, 0.1835], ["O", "4a", 0.1625, 0.4804, 0.2271], ["O", "4a", 0.246, 0.1554, 0.4455], ["O", "4a", 0.2678, 0.3592, 0.0575], ["O", "4a", 0.3309, 0.2317, 0.3107], ["O", "4a", 0.3644, 0.1944, 0.7764], ["O", "4a", 0.4367, 0.718, 0.5543], ["O", "4a", 0.4415, 0.1584, 0.6293]], "relaxed_in": "r²SCAN", "starting_structure": "a measured one from the Crystallography Open Database"}, "ground_state": {"method": "r²SCAN", "program": "dft", "energy_above_hull_meV_per_atom": 0, "band_gap_eV": 5.46, "magnetic_order": "none"}, "notes_on_the_results": {"notes": ["Spin–orbit coupling doesn't change the gap in r²SCAN on this structure, and so is taken not to change HSE06's."], "on_the_method": {"known_error": "In our tests on 19 crystals other than halides to which it gave over 6 eV, HSE06 missed the measured gap, mostly an edge of absorption, by 0.65 eV on average, and was usually too narrow."}}, "run_times": {"this_property": ["HSE06 single point with band energies (42 atoms, 24 k-points, bands at 3 k-points): 46 s on 16 vCPUs (AMD EPYC).", "r²SCAN+SOC single point with band energies (42 atoms, 24 k-points, with a search for the band edges over many further k-points): 2.0 min on 16 vCPUs (AMD EPYC).", "Together these used 45 vCPU-minutes.", "Of these, the runs added for a study of the band edges with spin–orbit coupling (methods run: r²SCAN+SOC) used 32 vCPU-minutes.", "A calculation may also rest on runs that weren't added for it."]}}